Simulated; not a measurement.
{"formula": "MgAl2SiN4", "space_group": "I-42m", "property": "point defect", "of": {"defect": "Mg on Al's site"}, "method": {"name": "HSE06 supercell at one k-point, with the atoms held where r²SCAN left them after a search in PBEsol, and corrected for its size", "program": "VASP 6.6.1, with our DFT code for the band gap and the permittivities, and pydefect 0.10.1 for the correction", "known_error": "This sort of defect wasn't checked systematically, but donors' levels deeper than 0.1 eV were 0.3 eV from measured ones on average, and anion vacancies' 0.5 eV; it binds localised holes less deeply than our study in r²SCAN, by up to 2 eV in the widest gaps."}, "notes": ["Charges from +3 to −1 were calculated, in a supercell of 80 atoms whose images lie 9.5 Å apart. There, at one mean-value k-point, away from Γ, VASP relaxed 19 defect structures with PBEsol, and then, with r²SCAN, the best at each charge that the defect held. A relaxation stops, often at its first step in the second functional, once it is predicted to gain under 4 meV more in the first or 8 meV in the second, and that gain is counted. One that runs out of steps may have up to 50 meV left. The size correction (after Kumagai and Oba) uses a static permittivity of 7.8 to 8.6 by axis.", "Only the nearest neighbours are listed, so longer bonds may be left out.", "The remaining notes are on the crystal's structure and ground state.", "The gap in r²SCAN is typically 20 to 30% too narrow, by our tests."], "caution": "Some of these results are doubtful; see the notes after them.", "values": {"host_band_gap_eV": 4.48, "stable_charges": [0, -1], "further_charges_may_be_stable": true, "transition_levels": [{"charges": "0/-1", "above_valence_band_eV": 0.78, "below_conduction_band_eV": 3.7}]}, "structure": {"cell": {"a": 4.466, "c": 8.417}, "sites": [["Mg", "2a", 0, 0, 0], ["Al", "4d", 0, 0.5, 0.25], ["Si", "2b", 0, 0, 0.5], ["N", "8i", 0.2211, 0.2211, 0.3737]], "relaxed_in": "r²SCAN", "starting_structure": "a calculated one from the Alexandria database"}, "ground_state": {"method": "r²SCAN", "program": "our DFT code", "energy_above_hull_meV_per_atom": 43, "magnetic_order": "none"}, "notes_on_the_results": {"notes": ["VASP then ran HSE06 on two of the defect's structures and on the perfect cell, with the atoms held. Those are the states that were stable in r²SCAN or might become so, and the hybrid hasn't tested any other charge. The valence-band top is the perfect cell's highest level, moved by r²SCAN's step from its k-point to the true top, and the gap of 4.5 eV is HSE06's by our DFT code.", "As the Fermi level rises through the gap, the defect's charge goes from 0 to −1. (0/−1) lies 0.78 eV above the valence-band top and 3.70 eV below the conduction-band bottom. No positive state was found to be stable in the gap (but no starting structure put a second hole into the first one's distortion).", "Counting from the valence-band top, the study from r²SCAN's energies, in the same gap, has (0/−1) at 1.14 eV. That study's energy at a charge of 0 isn't plain r²SCAN's, whose self-interaction tends to spread a carrier. The trapped hole's energy is taken from its orbital, as calculated in the same structure without that carrier.", "At a charge of −1, it has 4 N at 2.04 Å, where Al had 4 N at 1.90 Å. At a charge of 0, with one unpaired electron and 61% of the atoms' spin on one N, it has 4 N at 2.01 to 2.14 Å, where Al had 4 N at 1.90 Å.", "With self-interaction taken out, the study in r²SCAN traps a hole 1.14 eV from the valence-band top, at a charge of 0. Methods can differ by half an eV or more on such a carrier, even on one structure.", "HSE06 often makes so wide a gap too narrow, by a few tenths of an eV or, in the widest, by over 2 eV, so levels may lie further from one edge or both than is given, and one just inside the true gap may be missed."]}, "run_times": {"this_property": ["Our DFT code, r²SCAN single point (8 atoms, 5×5×5 k-mesh): 6 s on 4 vCPUs (AMD EPYC).", "Our DFT code, HSE06 single point with band energies (8 atoms, 75 k-points, bands at 4 k-points): 20 s on 16 vCPUs (AMD EPYC).", "Our DFT code, r²SCAN single point with band energies (8 atoms, 245 k-points, bands at 4 k-points): 7 s on 4 vCPUs (AMD EPYC).", "Our DFT code, r²SCAN DFPT Γ-point phonons, permittivity and Born charges with their ground state (8 atoms, 5×5×5 k-mesh, further k-points of its own for the field's response): 16 s on 4 vCPUs (Intel Xeon 6975P-C).", "pydefect, finite-size charge corrections, 26 runs: 2 to 3 s each on 4 vCPUs (AMD EPYC), summing to 58 s.", "Its runs, timed or not, include those on the perfect crystal, and the semilocal search for the defect's structures."]}}